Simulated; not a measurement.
{"formula": "Y2GeWO8", "space_group": "I-4", "property": "spin–orbit splittings at the band edges", "method": {"name": "r²SCAN with spin–orbit coupling", "program": "dft", "known_error": "In our tests on 11 semiconductors with no atom heavier than tellurium, r²SCAN's split-off energies were typically 5% under the measured ones (in Carrier and Wei, arXiv:cond-mat/0403409), while its gaps are usually too narrow, and its spin splittings have had only one test against measurement (Sakano et al., arXiv:1205.3005)."}, "notes": ["The bands, and so the gap, were made self-consistent with spin–orbit coupling, with no atom moved.", "Coordinates of k are in the reciprocal axes of the conventional cell.", "The remaining notes are on the crystal's structure and ground state.", "In a wide-gap oxide of Ti, V, Nb, Ta, Mo or W, the gap in r²SCAN is typically 0 to 15% below the measured edge of absorption, by our tests."], "values": {"r²SCAN_gap_without_the_coupling_eV": 3.48, "r²SCAN_gap_with_the_coupling_eV": 3.46, "valence_top_at": "near k = (0.07, 0.55, 0.01)", "conduction_bottom_at": "zone-boundary point k = (0.5, 0.5, 0)", "valence_spin_splitting_meV": 9, "conduction_spin_splitting_meV": 0, "conduction_spin_splitting_coefficient_α_eV_Å": 0.06}, "structure": {"cell": {"a": 5.099, "c": 11.02}, "sites": [["Y", "2a", 0, 0, 0], ["Y", "2c", 0, 0.5, 0.25], ["Ge", "2b", 0, 0, 0.5], ["W", "2d", 0, 0.5, 0.75], ["O", "8g", 0.1576, 0.2408, 0.8326], ["O", "8g", 0.17, 0.7608, 0.4126]], "relaxed_in": "r²SCAN", "starting_structure": "a guess, made by putting other elements into another crystal's structure, and relaxing or resizing it with learned potentials"}, "ground_state": {"method": "r²SCAN", "program": "dft", "energy_above_hull_meV_per_atom": 0, "magnetic_order": "none"}, "notes_on_the_results": {"notes": ["Without the coupling, neither edge is a threefold level that lies clear of the other bands, so no split-off energy is given.", "Spins at the valence edge: the band's two branches lie 8.8 meV apart. The edge is a valley away from the k-points at which time reversal makes them meet, so it has no linear coefficient.", "Spins at the conduction edge: the band's two branches lie within 1 meV of each other. Near the zone-boundary point k = (0.5, 0.5, 0) they part by 2αk, with a linear coefficient α of 0.06 eV Å roughly along [2 3 0], under 0.05 roughly along [3 −2 0], and next to nothing at right angles to both. The spins turn the opposite way to k as k goes round the point, in Dresselhaus's pattern. Their component along any one axis makes up at most 82% of their squared length, with each direction of k weighted by its splitting squared. The points that are equivalent to it, or nearly, have other axes, and over them all the share is 49%. Rashba's pattern makes up 11% of the spins' squared length, with the same weights."]}, "run_times": {"this_property": ["r²SCAN+SOC single point with band energies (12 atoms, 75 k-points, with a search for the band edges over many further k-points): 20 s on 16 vCPUs (AMD EPYC)."]}}